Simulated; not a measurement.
{"formula": "HfZr3N2", "space_group": "P-3m1", "property": "relaxed structure and formation energy", "method": {"name": "r²SCAN", "program": "dft", "known_error": "On compounds other than oxides and halides in our tests, it missed measured formation enthalpies by 0.06 eV per atom and volumes by 1.6% on average. Its competing phases and elements may have used one too. Put on one zero, their energies agreed within 0.13 meV per atom in nine of ten, but about one magnetic run in fifty ended in another state."}, "notes": ["A learned potential took the relaxation's first steps, and DFT finished it. No distortion of lower symmetry was looked for, except any that an order of spins or orbitals brings, so the crystal may be unstable against one.", "The values with spin–orbit coupling rest on a further run, with no atom moved and the spins started along c. All the others leave it out.", "The hull is built from a list of measured and predicted phases of these elements, in the same method. Most of those were relaxed by a learned potential and then loosely by DFT, which in a few left the potential's cell as it was.", "In our tests the cohesive energies of 22 transition metals missed by 0.4 eV per atom on average, and a compound carries its elements' errors in proportion.", "The states at the Fermi level are averaged over about 0.1 eV.", "A label such as N1 counts that element's sites, in the structure's order.", "The formation energy is relative to hcp Hf, ω-Zr (lower in r²SCAN than its usual form) and N₂ molecules.", "Our list of phases has no other structure of this formula, so none was compared."], "caution": "Some of these results are doubtful; see the notes after them.", "values": {"formation_energy_eV_per_atom": -1.346, "energy_above_hull_meV_per_atom": 29, "cohesive_energy_eV_per_atom": 6.85, "band_gap_eV": 0.0, "states_at_fermi_level_per_eV_per_atom": 0.68, "unenhanced_sommerfeld_coefficient_mJ_per_K2_per_mol_of_atoms": 1.61, "density_g_per_cm3": 8.24, "volume_Å3_per_atom": 16.13, "magnetic_order": "ferromagnetic", "kind_of_order_is_decided_in_this_method": false, "net_moment_μB_per_formula_unit": 0.77, "formation_energy_with_spin_orbit_eV_per_atom": -1.347, "band_gap_with_spin_orbit_eV": 0.0, "states_at_fermi_level_with_spin_orbit_per_eV_per_atom": 0.7, "dimensions_of_bonding": 3, "is_polar": false, "nearest_neighbours_Å": {"Hf–N": 2.25, "Zr–N": 2.28}, "neighbours": {"Hf": "3 N at 2.25 Å and 12 Zr (3 at 3.14, 6 at 3.27 and 3 at 3.32 Å)", "Zr": "3 N (1 at 2.28 and 2 at 2.29 Å), 4 Hf (1 at 3.14, 2 at 3.27 and 1 at 3.32 Å) and 8 Zr (2 at 3.20, 4 at 3.26 and 2 at 3.27 Å)", "N1": "6 Zr at 2.28 Å [NZr₆ octahedron]", "N2": "2 Hf at 2.25 Å and 4 Zr at 2.29 Å [NHf₂Zr₄ octahedron]"}, "lowest_mixture_of_other_formulas": [{"formula": "Zr2N", "space_group": "P4_2/mnm", "share_of_atoms": 0.75, "formation_energy_eV_per_atom": -1.38, "structure_is_from": "the Materials Project"}, {"formula": "Hf3N2", "space_group": "R-3m", "share_of_atoms": 0.139, "formation_energy_eV_per_atom": -1.608, "structure_is_from": "the Materials Project"}, {"formula": "Hf3N", "space_group": "P6_322", "share_of_atoms": 0.111, "formation_energy_eV_per_atom": -1.051, "structure_is_from": "Alexandria"}], "energy_above_that_mixture_meV_per_atom": 29}, "structure": {"cell": {"a": 6.531, "c": 5.241}, "sites": [["Hf", "2d", "1/3", "2/3", 0.233], ["Zr", "6i", 0.1665, 0.8335, 0.7535], ["N", "1a", 0, 0, 0], ["N", "3e", 0.5, 0, 0]], "relaxed_in": "r²SCAN", "before_relaxation": {"source": "a calculated one from the Alexandria database", "space_group": "P-3m1", "cell": {"a": 6.563, "c": 5.258}, "sites": [["Hf", "2d", "1/3", "2/3", 0.2285], ["Zr", "6i", 0.166, 0.834, 0.7529], ["N", "1a", 0, 0, 0], ["N", "3e", 0.5, 0, 0]]}}, "notes_on_the_results": {"notes": ["The magnetic order is undecided, since the lowest states are too close to rank with confidence. DFT often gives a metal weak moments that the real one lacks, so this one's may not be real."]}, "run_times": {"relaxation_and_ground_state": ["The learned potential PET-MAD, first guess at the structure, which DFT may not use (12 atoms): 10 s on 4 vCPUs (AMD EPYC).", "r²SCAN single point, 7 runs (12 atoms): from 9 s (180 k-points, light settings) to 73 s (180 k-points, spin-polarised, light settings) on 4 vCPUs, summing to 3.2 min.", "r²SCAN single point, 5 runs (spin-polarised): from 12 s (12 atoms, 180 k-points, light settings) to 31 s (24 atoms, 144 k-points, light settings) on 16 vCPUs (AMD EPYC), summing to 93 s.", "r²SCAN relaxation, 2 runs (12 atoms, 243 k-points): 7 s (5 steps) and 23 s (spin-polarised, 7 steps) on 16 vCPUs (AMD EPYC).", "r²SCAN single point with band energies (12 atoms, 576 k-points, bands at 169 k-points, spin-polarised): 24 s on 16 vCPUs (AMD EPYC).", "r²SCAN single point with density of states (12 atoms, 150 k-points, 1,200-point k-mesh for the density of states, spin-polarised): 15 s on 16 vCPUs (AMD EPYC).", "r²SCAN+SOC single point with density of states (12 atoms, 150 k-points, 1,200-point k-mesh for the density of states): 2.0 min on 16 vCPUs (AMD EPYC).", "Together these used 89 vCPU-minutes."]}}